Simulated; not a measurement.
{"series": "Ions by the loss of OtBu from M(NH2)(OtBu), in the gas", "what_changes": "the central atom, M", "about": "These values are gathered from the members' own records, and the series may have further members that aren't given here. A pair of members is compared in the methods that have both. The methods disagree on it if two put it in opposite orders, each by more than any stated margin, and it's otherwise too close to tell if one is within that margin. Signs are counted likewise. A percentage is null where the mean size is within the margin. Agreement between methods doesn't show that they're right.", "quantities": [{"quantity": "the threshold at 0 K of dissociative attachment, with the electron on what is lost, in eV", "methods_and_checks": ["A threshold is the least energy that an electron has to bring for the parts at rest, with no barrier or resonance calculated, and a negative one means that the step gives out energy. Single points in PySCF, in a triple-zeta basis with diffuse functions (quadruple zeta for CCSD(T)), on ωB97X-D3(BJ) structures, with a shared spin–orbit shift and, unless the value is vertical, zero-point energy. A member may never have been made. Each ion has the lowest form that any start reached. Other isomers weren't searched for, and may lie lower. Thresholds of attachment aren't checked against measurements."], "members": [{"member": "e⁻ + Mg(NH2)(OtBu) → Mg(NH2) + OtBu⁻", "ωB97M-V": 2.46, "PBE0-D3(BJ)": 2.26, "r²SCAN-D4": 2.22, "B2GP-PLYP-D3(BJ)": 2.41, "CCSD(T)": 2.46}, {"member": "e⁻ + Se(NH2)(OtBu) → Se(NH2) + OtBu⁻", "ωB97M-V": 0.48, "PBE0-D3(BJ)": 0.5, "r²SCAN-D4": 0.41, "B2GP-PLYP-D3(BJ)": 0.48, "CCSD(T)": 0.51}, {"member": "e⁻ + Te(NH2)(OtBu) → Te(NH2) + OtBu⁻", "ωB97M-V": 0.57, "PBE0-D3(BJ)": 0.6, "r²SCAN-D4": 0.5, "B2GP-PLYP-D3(BJ)": 0.61, "CCSD(T)": 0.62}], "agreement": {"margin": 0.05, "all methods": {"on_each_member's_sign": {"agree": 3, "disagree": 0}, "on_each_pair's_order": {"agree": 3, "disagree": 0}}, "PBE0-D3(BJ) against ωB97M-V": {"on_each_member's_sign": {"agree": 3, "disagree": 0}, "on_each_pair's_order": {"agree": 3, "disagree": 0}, "mean_difference": -0.05, "mean_absolute_difference_as_percent_of_the_mean_size": 7.1, "mean_absolute_difference_in_changes_between_members_as_percent_of_their_mean_size": 11.6}, "r²SCAN-D4 against ωB97M-V": {"on_each_member's_sign": {"agree": 3, "disagree": 0}, "on_each_pair's_order": {"agree": 3, "disagree": 0}, "mean_difference": -0.127, "mean_absolute_difference_as_percent_of_the_mean_size": 10.8, "mean_absolute_difference_in_changes_between_members_as_percent_of_their_mean_size": 8.6}, "B2GP-PLYP-D3(BJ) against ωB97M-V": {"on_each_member's_sign": {"agree": 3, "disagree": 0}, "on_each_pair's_order": {"agree": 3, "disagree": 0}, "mean_difference": -0.00333, "mean_absolute_difference_as_percent_of_the_mean_size": 2.6, "mean_absolute_difference_in_changes_between_members_as_percent_of_their_mean_size": 4.5}, "CCSD(T) against ωB97M-V": {"on_each_member's_sign": {"agree": 3, "disagree": 0}, "on_each_pair's_order": {"agree": 3, "disagree": 0}, "mean_difference": 0.0267, "mean_absolute_difference_as_percent_of_the_mean_size": 2.3, "mean_absolute_difference_in_changes_between_members_as_percent_of_their_mean_size": 2.5}}}, {"quantity": "the threshold at 0 K of dissociative ionisation, in eV", "methods_and_checks": ["A threshold is the least energy that an electron has to bring for the parts at rest, with no barrier or resonance calculated, and a negative one means that the step gives out energy. Single points in PySCF, in a triple-zeta basis with diffuse functions (quadruple zeta for CCSD(T)), on ωB97X-D3(BJ) structures, with a shared spin–orbit shift and, unless the value is vertical, zero-point energy. A member may never have been made. Each ion has the lowest form that any start reached. Other isomers weren't searched for, and may lie lower. The check that follows covers only the members that are marked as within it. On 16 measured thresholds of dissociative ionisation (of halomethanes, three hydrides and three carbonyls), ωB97M-V is off by a mean of 0.25 eV (2.1%), which passes the limit of 3% that was set beforehand, as do its trends."], "members": [{"member": "e⁻ + Mg(NH2)(OtBu) → Mg(NH2)⁺ + OtBu + 2 e⁻", "ωB97M-V": 11.22, "PBE0-D3(BJ)": 11.12, "r²SCAN-D4": 11.11, "B2GP-PLYP-D3(BJ)": 11.36, "CCSD(T)": 11.43}, {"member": "e⁻ + Se(NH2)(OtBu) → Se(NH2)⁺ + OtBu + 2 e⁻", "note": "In ωB97M-V, Se(NH2)⁺ is a mixture of spins (⟨S²⟩ is 0.27, against 0.00 for a pure singlet), and no energy is corrected for that.", "ωB97M-V": 10.79, "PBE0-D3(BJ)": 10.76, "r²SCAN-D4": 10.72, "B2GP-PLYP-D3(BJ)": 10.86, "CCSD(T)": 10.88}, {"member": "e⁻ + Te(NH2)(OtBu) → Te(NH2)⁺ + OtBu + 2 e⁻", "note": "The methods disagree on the spin of Te(NH2)⁺: the singlet is lower in ωB97M-V, by up to 0.02 eV. The relaxed Te(NH2)⁺ is taken as the triplet in every method.", "ωB97M-V": 10.5, "PBE0-D3(BJ)": 10.37, "r²SCAN-D4": 10.28, "B2GP-PLYP-D3(BJ)": 10.52, "CCSD(T)": 10.64}], "agreement": {"margin": 0.05, "all methods": {"on_each_member's_sign": {"agree": 3, "disagree": 0}, "on_each_pair's_order": {"agree": 3, "disagree": 0}}, "PBE0-D3(BJ) against ωB97M-V": {"on_each_member's_sign": {"agree": 3, "disagree": 0}, "on_each_pair's_order": {"agree": 3, "disagree": 0}, "mean_difference": -0.0867, "mean_absolute_difference_as_percent_of_the_mean_size": 0.8, "mean_absolute_difference_in_changes_between_members_as_percent_of_their_mean_size": 13.9}, "r²SCAN-D4 against ωB97M-V": {"on_each_member's_sign": {"agree": 3, "disagree": 0}, "on_each_pair's_order": {"agree": 3, "disagree": 0}, "mean_difference": -0.133, "mean_absolute_difference_as_percent_of_the_mean_size": 1.2, "mean_absolute_difference_in_changes_between_members_as_percent_of_their_mean_size": 20.8}, "B2GP-PLYP-D3(BJ) against ωB97M-V": {"on_each_member's_sign": {"agree": 3, "disagree": 0}, "on_each_pair's_order": {"agree": 3, "disagree": 0}, "mean_difference": 0.0767, "mean_absolute_difference_as_percent_of_the_mean_size": 0.7, "mean_absolute_difference_in_changes_between_members_as_percent_of_their_mean_size": 16.7}, "CCSD(T) against ωB97M-V": {"on_each_member's_sign": {"agree": 3, "disagree": 0}, "on_each_pair's_order": {"agree": 3, "disagree": 0}, "mean_difference": 0.147, "mean_absolute_difference_as_percent_of_the_mean_size": 1.4, "mean_absolute_difference_in_changes_between_members_as_percent_of_their_mean_size": 16.7}}}, {"quantity": "the threshold at 0 K of dissociative attachment, with the electron on what remains, in eV", "methods_and_checks": ["A threshold is the least energy that an electron has to bring for the parts at rest, with no barrier or resonance calculated, and a negative one means that the step gives out energy. Single points in PySCF, in a triple-zeta basis with diffuse functions (quadruple zeta for CCSD(T)), on ωB97X-D3(BJ) structures, with a shared spin–orbit shift and, unless the value is vertical, zero-point energy. A member may never have been made. Each ion has the lowest form that any start reached. Other isomers weren't searched for, and may lie lower. Thresholds of attachment aren't checked against measurements."], "members": [{"member": "e⁻ + Mg(NH2)(OtBu) → Mg(NH2)⁻ + OtBu", "ωB97M-V": 3.16, "PBE0-D3(BJ)": 2.93, "r²SCAN-D4": 3.01, "B2GP-PLYP-D3(BJ)": 3.28, "CCSD(T)": 3.26}, {"member": "e⁻ + Se(NH2)(OtBu) → Se(NH2)⁻ + OtBu", "ωB97M-V": 0.94, "PBE0-D3(BJ)": 0.9, "r²SCAN-D4": 0.84, "B2GP-PLYP-D3(BJ)": 1.01, "CCSD(T)": 0.99}, {"member": "e⁻ + Te(NH2)(OtBu) → Te(NH2)⁻ + OtBu", "ωB97M-V": 0.81, "PBE0-D3(BJ)": 0.75, "r²SCAN-D4": 0.7, "B2GP-PLYP-D3(BJ)": 0.92, "CCSD(T)": 0.9}], "agreement": {"margin": 0.05, "all methods": {"on_each_member's_sign": {"agree": 3, "disagree": 0}, "on_each_pair's_order": {"agree": 3, "disagree": 0}}, "PBE0-D3(BJ) against ωB97M-V": {"on_each_member's_sign": {"agree": 3, "disagree": 0}, "on_each_pair's_order": {"agree": 3, "disagree": 0}, "mean_difference": -0.11, "mean_absolute_difference_as_percent_of_the_mean_size": 6.7, "mean_absolute_difference_in_changes_between_members_as_percent_of_their_mean_size": 8.1}, "r²SCAN-D4 against ωB97M-V": {"on_each_member's_sign": {"agree": 3, "disagree": 0}, "on_each_pair's_order": {"agree": 3, "disagree": 0}, "mean_difference": -0.12, "mean_absolute_difference_as_percent_of_the_mean_size": 7.3, "mean_absolute_difference_in_changes_between_members_as_percent_of_their_mean_size": 2.1}, "B2GP-PLYP-D3(BJ) against ωB97M-V": {"on_each_member's_sign": {"agree": 3, "disagree": 0}, "on_each_pair's_order": {"agree": 3, "disagree": 0}, "mean_difference": 0.1, "mean_absolute_difference_as_percent_of_the_mean_size": 6.1, "mean_absolute_difference_in_changes_between_members_as_percent_of_their_mean_size": 2.1}, "CCSD(T) against ωB97M-V": {"on_each_member's_sign": {"agree": 3, "disagree": 0}, "on_each_pair's_order": {"agree": 3, "disagree": 0}, "mean_difference": 0.08, "mean_absolute_difference_as_percent_of_the_mean_size": 4.9, "mean_absolute_difference_in_changes_between_members_as_percent_of_their_mean_size": 2.1}}}]}